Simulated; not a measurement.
{"formula": "La8GaSb5", "space_group": "I-4", "property": "magnetic ground state among collinear orders", "method": {"name": "r²SCAN+rVV10", "program": "dft", "known_error": "On metals with no moment on V to Ni or in an f shell in our tests, it told rightly whether a magnet has a net moment or is an antiferromagnet in 4 of 7, gave moments to 7 of 18 that have no magnetic order, and made weak magnets' moments several times too large. Its competing phases and elements may have used any of our builds. Put on one zero, their energies agreed within 0.13 meV per atom in nine of ten, but about one magnetic run in fifty ended in another state."}, "notes": ["The values leave out spin–orbit coupling."], "values": {"magnetic_order": "none", "kind_of_order_is_decided_in_this_method": true, "net_moment_μB_per_formula_unit": 0.0}, "structure": {"cell": {"a": 9.612, "c": 9.713}, "sites": [["La", "8g", 0.07, 0.3114, 0.9476], ["La", "8g", 0.0715, 0.1779, 0.3005], ["Ga", "2a", 0, 0, 0], ["Sb", "2c", 0, 0.5, 0.25], ["Sb", "8g", 0.1215, 0.2504, 0.6237]], "relaxed_in": "r²SCAN+rVV10", "starting_structure": "a calculated one from the Alexandria database"}, "ground_state": {"method": "r²SCAN+rVV10", "program": "dft", "energy_above_hull_meV_per_atom": 8}, "notes_on_the_results": {"notes": ["Weak moments appear on a coarse mesh of k-points, but not on the finest."]}}